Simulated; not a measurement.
{"formula": "PdAl", "space_group": "P2_13", "property": "relaxed structure and formation energy", "method": {"name": "r²SCAN", "program": "our DFT code", "known_error": "On alloys and other crystals with few anions or none in our tests, it missed measured formation enthalpies by 0.05 eV per atom and volumes by 1.5% on average."}, "notes": ["A learned potential took the relaxation's first steps, and DFT finished it. No distortion of lower symmetry was looked for, except any that an order of spins or orbitals brings, so the crystal may be unstable against one.", "The hull is built from a list of measured and predicted phases of these elements, in the same method. Most of those were relaxed by a learned potential and then loosely by DFT, which in a few left the potential's cell as it was.", "In our tests the cohesive energies of 22 transition metals missed by 0.4 eV per atom on average, and a compound carries its elements' errors in proportion.", "The states at the Fermi level are averaged over about 0.1 eV.", "The formation energy is relative to fcc Pd (ferromagnetic in r²SCAN, unlike the real metal; the moments lower it by about 10 meV per atom) and fcc Al."], "structure": {"cell": {"a": 4.865}, "sites": [["Pd", "4a", 0.1023, 0.1023, 0.1023], ["Al", "4a", 0.4056, 0.4056, 0.4056]], "relaxed_in": "r²SCAN", "before_relaxation": {"source": "a calculated one from the Materials Project", "space_group": "P2_13", "cell": {"a": 4.866}, "sites": [["Pd", "4a", 0.1018, 0.1018, 0.1018], ["Al", "4a", 0.4055, 0.4055, 0.4055]]}}, "values": {"formation_energy_eV_per_atom": -0.926, "energy_above_hull_meV_per_atom": 0, "cohesive_energy_eV_per_atom": 4.77, "band_gap_eV": 0.0, "states_at_fermi_level_per_eV_per_atom": 0.25, "unenhanced_sommerfeld_coefficient_mJ_per_K2_per_mol_of_atoms": 0.6, "density_g_per_cm3": 7.7, "volume_Å3_per_atom": 14.39, "magnetic_order": "none", "dimensions_of_bonding": 3, "is_polar": false, "nearest_neighbours_Å": {"Pd–Al": 2.56}, "neighbours": {"Pd": "7 Al (1 at 2.56, 3 at 2.58 and 3 at 2.65 Å) and 6 Pd at 3.00 Å", "Al": "7 Pd (1 at 2.56, 3 at 2.58 and 3 at 2.65 Å) and 6 Al at 3.01 Å"}, "lowest_mixture_of_other_formulas": [{"formula": "Pd5Al6", "space_group": "Immm", "share_of_atoms": 0.733, "formation_energy_eV_per_atom": -0.828, "structure_is_from": "Alexandria"}, {"formula": "Pd5Al3", "space_group": "Pbam", "share_of_atoms": 0.267, "formation_energy_eV_per_atom": -0.853, "structure_is_from": "the Materials Project"}], "energy_above_that_mixture_meV_per_atom": -92}, "measured": ["Measured on AlPd (rhombohedral, R-3): density 7.75 g/cm³ (298 K, X-ray density, X-ray diffraction).", "Measured on PdAl (phase not stated): formation enthalpy -39 kcal/mol (298 K).", "Measured on PdAl (phase not stated): formation enthalpy -180 kJ/mol.", "Measured on PdAl (phase not stated): formation enthalpy -180 kJ/mol, or -0.95 eV/atom."], "notes_on_the_results": {"notes": ["Only estimates put some other structures of this formula higher, so one may still be lower. They rest partly on a stored DFT result in VASP's r²SCAN+rVV10, shifted by a fit to the scale of our DFT code's r²SCAN, and partly on a structure that a learned potential relaxed, and DFT didn't. The nearest are in space groups R-3 and Pm-3m, and are estimated to lie about 15 and 30 meV per atom higher.", "The relaxed crystal is itself among the listed phases, one from the Materials Project, and the Materials Project or the COD lists a sample in its space group.", "No lower state came from starting with parallel spins.", "Its electrons could fill whole bands, but these overlap the next by at least 1.49 eV."]}, "run_times": {"relaxation_and_ground_state": ["Our DFT code, r²SCAN single point, 5 runs (8 atoms): from 5 s (686 k-points) to 13 s (250 k-points, spin-polarised, light settings) on 4 vCPUs, summing to 42 s.", "Our DFT code, r²SCAN relaxation (8 atoms, 432 k-points, 5 steps): 75 s on 4 vCPUs (Intel Xeon).", "Our DFT code, r²SCAN single point with band energies (8 atoms, 432 k-points, bands at 121 k-points): 12 s on 4 vCPUs (AMD EPYC).", "Together these used 8.6 vCPU-minutes."]}}